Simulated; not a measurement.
{"material": "amorphous Ta₅₈Si₂₅Hf₁₇ oxide", "nominal_atomic_percent": {"Hf": 5.17, "O": 69.6, "Si": 7.6, "Ta": 17.63}, "how_its_cells_were_made": "The learned potential PET-MAD-S 1.6 cooled 6 melts of about 102 atoms (starting temperature 4300 to 4500 K) at 95 to 99 K/ps, with its pressure corrected to DFT's, to 45% of their starting temperature, and then to 300 K in a few ps. VASP, in r²SCAN+rVV10 without spin, then relaxed each glass's atoms and volume at 0 K. Springs kept the hot anions from pairing. So fast a quench leaves more disorder than a real glass has, and the composition may really crystallise or unmix.", "cell": "Number 6 of 6. One cell's values scatter about the glass's.", "atoms_in_the_cell": {"Hf": 5, "O": 71, "Si": 8, "Ta": 18}, "structure": {"method": "A learned potential's quench, last relaxed in r²SCAN+rVV10 by our DFT code.", "cubic_cell_side_angstrom": 11.367, "positions_angstrom": {"Hf": [[4.09, 6.76, 1.04], [6.17, 3.54, 8.83], [3.69, 10.44, 1.68], [10.12, 9.96, 5.1], [0.01, 4.82, 8.25]], "O": [[7.51, 3.8, 1.25], [2.64, 0.84, 7.84], [8.8, 0.09, 4.96], [0.31, 6.49, 3.27], [0.19, 0.73, 3.01], [5.71, 7.83, 1.43], [5.33, 4.19, 4.83], [4.25, 4.32, 8.62], [1.99, 9.37, 2.29], [7.69, 7.39, 5.97], [6.46, 6.53, 3.48], [9.61, 0.71, 7.84], [9.31, 0.34, 1.62], [10.32, 9.77, 3.18], [10.41, 3.14, 8.48], [7.83, 4.07, 4.59], [4.47, 9.51, 3.23], [7.5, 1.5, 3.08], [9.07, 7.11, 3.09], [9.37, 9.51, 7.03], [10.13, 5.19, 4.74], [3.59, 8.58, 0.08], [3.79, 6.18, 2.99], [0.79, 1.36, 10.04], [0.48, 10.53, 5.75], [1.44, 2.12, 1.1], [3.16, 0.79, 2.56], [7.9, 9.27, 1.41], [5.03, 2.98, 10.77], [5.24, 6.07, 6.81], [9.36, 10.52, 10.33], [7.85, 6.27, 0.69], [5.11, 7.9, 8.85], [3.05, 4.65, 1.05], [5.23, 0.07, 0.94], [9.72, 3.05, 3.17], [10.04, 5.9, 7.33], [10.0, 2.57, 0.37], [2.23, 10.57, 11.34], [7.34, 4.53, 10.05], [6.44, 1.63, 9.04], [5.89, 9.58, 6.77], [6.69, 1.85, 5.47], [3.09, 9.83, 8.88], [2.21, 1.69, 4.9], [6.63, 10.66, 10.37], [4.97, 7.89, 5.28], [6.83, 3.87, 7.04], [1.81, 3.84, 10.11], [11.33, 10.35, 0.87], [11.27, 5.94, 9.83], [1.72, 3.75, 3.2], [3.13, 5.73, 5.41], [9.68, 2.84, 5.94], [6.31, 10.9, 4.44], [7.68, 7.58, 8.4], [1.69, 4.52, 7.34], [10.3, 8.26, 8.94], [0.39, 1.62, 6.78], [3.33, 10.64, 5.65], [10.27, 7.82, 5.29], [1.36, 8.17, 10.05], [0.33, 4.58, 0.95], [7.45, 1.29, 0.34], [2.68, 7.08, 7.95], [3.48, 6.22, 10.38], [3.82, 0.85, 10.12], [0.53, 10.54, 8.69], [10.9, 7.92, 0.27], [1.95, 6.98, 1.2], [5.43, 5.32, 0.33]], "Si": [[6.64, 3.47, 5.49], [11.2, 7.51, 10.11], [7.38, 0.74, 4.51], [10.27, 6.67, 4.07], [10.31, 2.07, 7.24], [10.68, 10.97, 2.18], [7.01, 4.95, 0.2], [9.4, 3.76, 4.62]], "Ta": [[5.61, 1.03, 10.68], [10.1, 10.4, 8.61], [8.59, 2.33, 1.74], [3.38, 8.13, 9.51], [0.41, 2.83, 11.19], [1.42, 5.37, 2.17], [9.12, 7.52, 7.19], [6.13, 7.78, 7.18], [3.3, 5.51, 7.23], [2.19, 0.08, 9.59], [3.58, 4.32, 10.65], [7.44, 7.46, 2.06], [4.88, 9.83, 5.03], [1.82, 0.45, 6.22], [4.9, 6.05, 4.5], [8.0, 10.75, 0.24], [1.25, 8.9, 0.69], [1.74, 1.84, 3.05]]}}, "density": {"method": "The volume that VASP's r²SCAN+rVV10 gave after the learned potential's quench.", "known_error": "It was 4% from the measured density (root mean square) in 45 oxide glasses and dense films.", "g_per_cm3": 6.23}, "thermal_conductivity": {"method": "Calculated by the harmonic theory of Allen and Feldman, in r²SCAN+rVV10 without spin, by our plane-wave PAW DFT code. That relaxed the cell's atoms again at its volume, to 0.003 eV/Å, and found its force constants by perturbation theory, at 500 eV and Γ. They were interpolated to 4×4×4 wavevectors, with the long-ranged forces of the Born charges. A mode's diffusivity sums its couplings to the others by the heat flux, and we gave that sum's delta function a Gaussian's standard deviation of 1.2 meV, which is four spacings of the lower half of the modes. The modes have Bose–Einstein statistics, and the structure is frozen at every temperature. Anharmonicity, the long free paths of sound waves, any electrons' heat and a film's interfaces are left out.", "known_error": "It usually reads low, and it failed its check on films. For about 55 bulk oxide glasses at room temperature, it gave a median 0.8 of the measured value, and 0.65 to 1.1 for eight in ten. About a quarter of those were measured as diffusivities, which we multiplied by our own heat capacities. For 19 oxide and nitride films the median was 0.8 too, but that range was 0.5 to 1.6, and it predicted the changes between one laboratory's films no better than assuming none. In–Zn and In–Ga–Zn oxides read 0.45 to 0.75, and no oxide of Hf or Zr could be checked. Other temperatures are nearly unchecked, and the cold values can be much lower still, as Si₃N₄'s was at 100 K.", "cautions": ["Some of these results are doubtful; see the notes after them."], "at_300_k_w_per_m_k": 0.594, "along_x_y_and_z_at_300_k_w_per_m_k": [0.586, 0.6, 0.595], "by_temperature_w_per_m_k": {"100 K": 0.321, "150 K": 0.421, "200 K": 0.495, "250 K": 0.55, "300 K": 0.594, "400 K": 0.653, "500 K": 0.69, "600 K": 0.713}, "notes_on_the_results": {"cautions": ["In this cell, some interpolated modes away from Γ are imaginary, and are left out."]}}, "dielectric_response": {"method": "Perturbation theory in r²SCAN+rVV10 by our DFT code, on a shifted 2×2×2 mesh, with the ions' part from the harmonic modes at Γ. One soft mode can dominate that part in a cell.", "known_error": "These weren't themselves checked against measurements. In 356 oxide cells both constants were a median 2% above those of a method in VASP, whose static constant erred by about 25% against measured oxides. That one was 1.6 to 1.8 times too high for five of nine films with much La or Zr, and only 0.4 to 0.6 of the four highest measured constants, those of Nb₂O₅, SrTa₂O₆, LaLuO₃ and a bismuth borate.", "electronic_dielectric_constant": 3.58, "static_dielectric_constant": 13.7, "mean_born_charges_e": {"Hf": 4.69, "O": -2.26, "Si": 3.83, "Ta": 5.9}}, "run_times": ["r²SCAN+rVV10 relaxation, perturbation theory with a field and Allen–Feldman sums in our DFT code (102 atoms): 660 s on 16 vCPUs (AMD EPYC)."]}